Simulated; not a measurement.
{"formula": "Ca3Cr2(SeO3)6", "space_group": "R-3c", "property": "relaxed structure and formation energy", "method": {"name": "r²SCAN+U (U = 1 eV on Cr)", "program": "dft", "known_error": "On oxides and halides with a U in our tests, it missed measured formation enthalpies by 0.03 eV per atom and volumes by 1% on average. Its competing phases and elements may have used any of our builds. Put on one zero, their energies agreed within 0.13 meV per atom in nine of ten, but about one magnetic run in fifty ended in another state."}, "notes": ["A learned potential took the relaxation's first steps, and DFT finished it. No distortion of lower symmetry was looked for, except any that an order of spins or orbitals brings, so the crystal may be unstable against one.", "The hull is built from a list of measured and predicted phases of these elements, in the same method. Most of those were relaxed by a learned potential and then loosely by DFT, which in a few left the potential's cell as it was.", "The energies of the metals with a U, and of O₂, F₂ and Cl₂, each have a shift that is fitted to measured formation enthalpies.", "A label such as Cr1 counts that element's sites, in the structure's order.", "The formation energy is relative to fcc Ca, Cr's fitted energy, trigonal Se and O₂'s fitted energy.", "Our list of phases has no other structure of this formula, so none was compared.", "In our tests on oxides, the gap in r²SCAN with a U missed measured ones by 0.5 eV on average, and was about as often too wide as too narrow.", "r²SCAN+U can choose the wrong magnetic order, or give one to a crystal that really has none."], "caution": "Some of these results are doubtful; see the notes after them.", "values": {"formation_energy_eV_per_atom": -1.821, "energy_above_hull_meV_per_atom": 0, "band_gap_eV": 3.18, "gap_is_direct": true, "least_direct_gap_eV": 3.18, "density_g_per_cm3": 4.04, "volume_Å3_per_atom": 13.96, "magnetic_order": "ferromagnetic", "kind_of_order_is_decided_in_this_method": false, "net_moment_μB_per_formula_unit": 6.0, "dimensions_of_bonding": 3, "is_polar": false, "nearest_neighbours_Å": {"Se–O": 1.66, "Cr–O": 1.98, "Ca–O": 2.43}, "neighbours": {"Ca": "8 O at 2.43 to 2.54 Å [CaO₈ triangular dodecahedron]", "Cr1 and Cr2": "6 O at 1.98 to 2.00 Å [CrO₆ octahedron, angles 87 to 97°]", "Se": "3 O (1 at 1.66, 1 at 1.73 and 1 at 1.74 Å) [SeO₃ trigonal pyramid]", "O1 and O3": "1 Se at 1.73 to 1.74 Å, 1 Cr at 1.98 to 2.00 Å (Se–O–Cr 119 to 125°) and 1 Ca at 2.45 to 2.50 Å", "O2": "1 Se at 1.66 Å and 2 Ca at 2.43 and 2.54 Å"}, "shortest_distances_of_other_pairs_Å": {"Ca–Cr": 3.49}, "lowest_mixture_of_other_formulas": [{"formula": "Ca2(Se2O5)(SeO3)", "space_group": "P-1", "share_of_atoms": 0.672, "formation_energy_eV_per_atom": -1.85, "structure_is_from": "the Materials Project"}, {"formula": "Cr2(SeO3)3", "space_group": "P6_3/m", "share_of_atoms": 0.241, "formation_energy_eV_per_atom": -1.418, "structure_is_by_analogy": true}, {"formula": "Cr2O3", "space_group": "R-3c", "share_of_atoms": 0.086, "formation_energy_eV_per_atom": -2.375, "structure_is_from": "the Materials Project"}], "energy_above_that_mixture_meV_per_atom": -30}, "structure": {"cell": {"a": 8.497, "c": 38.855}, "sites": [["Ca", "18e", 0.4102, 0, 0.25], ["Cr", "6a", 0, 0, 0.25], ["Cr", "6b", 0, 0, 0], ["Se", "36f", 0.0095, 0.2949, 0.8035], ["O", "36f", 0.0597, 0.207, 0.0312], ["O", "36f", 0.06, 0.2286, 0.3908], ["O", "36f", 0.0949, 0.2186, 0.2195]], "relaxed_in": "r²SCAN+U (U = 1 eV on Cr)", "before_relaxation": {"source": "a guess, made by putting other elements into another crystal's structure, and relaxing or resizing it with learned potentials", "space_group": "R-3c", "cell": {"a": 8.597, "c": 39.7}, "sites": [["Ca", "18e", 0.4077, 0, 0.25], ["Cr", "6a", 0, 0, 0.25], ["Cr", "6b", 0, 0, 0], ["Se", "36f", 0.0062, 0.292, 0.8024], ["O", "36f", 0.0538, 0.2031, 0.031], ["O", "36f", 0.0544, 0.2292, 0.3913], ["O", "36f", 0.0951, 0.2179, 0.2207]]}}, "notes_on_the_results": {"notes": ["The lowest orders that were compared lie within 1 meV per magnetic atom of each other, so in this method the crystal would order only below about 10 K, if at all, unless other pairs of spins couple more strongly.", "Through its 8 O, Ca shares edges with 1 Cr and 2 Se, and corners with 4 Ca, 2 Cr and 4 Se. Through its 6 O, Cr1 shares edges with 3 Ca, and corners with 6 Se. Through its 6 O, Cr2 shares corners with 6 Ca and 6 Se. Through its 3 O, Se shares an edge with 1 Ca, and corners with 2 Ca and 2 Cr.", "The relaxed crystal is itself among the listed phases, one built by analogy with a form of Ca₃Fe₂Se₆O₁₈.", "The magnetic order is undecided, since the lowest states are too close to rank with confidence.", "The gap depends on the order: in r²SCAN+U and on the same k-points, another state, with opposed spins and no net moment, has a gap that is 0.09 eV wider.", "Occupations of the d shells' natural orbitals, out of 1 for each spin, with U = 1 eV on Cr: Cr1, majority 0.98 × 2, 0.97, 0.30 × 2 and minority 0.23 × 2, 0.10, 0.07 × 2; Cr2, majority 0.98 × 2, 0.97, 0.29 × 2 and minority 0.23 × 2, 0.09, 0.08 × 2.", "The band gap is direct, at the zone-boundary point k = (0, 0.5, 1). Both edges of the gap belong to the majority spin. Here k is in the reciprocal axes of the conventional cell."]}, "run_times": {"relaxation_and_ground_state": ["The learned potential PET-OMat, first guess at the structure, which DFT may not use (58 atoms): 15 s on 4 vCPUs (AMD EPYC).", "r²SCAN+U single point, 11 runs (spin-polarised): from 15 s (58 atoms, 16 k-points, light settings) to 2.2 min (58 atoms, 64 k-points) on 16 vCPUs (Intel Xeon), summing to 8.5 min.", "r²SCAN+U single point (58 atoms, 16 k-points, light settings): 35 s on 4 vCPUs (Intel Xeon).", "r²SCAN+U relaxation (58 atoms, 16 k-points, spin-polarised, 6 steps): 34 s on 16 vCPUs (Intel Xeon).", "r²SCAN+U single point with band energies, 2 runs (58 atoms, 64 k-points, spin-polarised): 46 s (bands at 6 k-points) and 85 s (bands at 26 k-points) on 16 vCPUs (Intel Xeon).", "Together these used 3.1 vCPU-hours."]}}